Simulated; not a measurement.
{"defect": "interstitial B", "place": "1.5 Å from the electrode's outer plane at interface 1", "stack": "amorphous Al₂O₃ between Ru(0001) electrodes", "series": ["Interstitial B, in a stack of amorphous Al₂O₃ between Ru(0001) electrodes, by its depth", "Interstitials at interface 1, in a stack of amorphous Al₂O₃ between Ru(0001) electrodes, by the element", "Interstitial B at the interface, for amorphous Al₂O₃ between electrodes, by the electrode"], "model": "The clean cell has 215 atoms and an area of 95 Å², with sides of 9.8 and 9.8 Å. It repeats the electrode and the oxide with no vacuum, so it's a shorted capacitor with two interfaces, whose outer planes of metal are 18.9 Å apart. The electrode is 5 atomic planes of hcp Ru(0001). It has r²SCAN's lattice. The oxide has its exact formula, with no further oxygen for the electrode. So thin a glass lies partly in layers along the electrodes. The learned potential PET-MAD melted the oxide and cooled it over 19 ps to its bulk's density, with springs that kept the electrode whole and the layers from mixing. r²SCAN took the lowest of 3 such stacks, tried 14 local disturbances on it (none of the last round lowered it by over 0.06 eV), and relaxed its atoms and period. It is one model, and a real interface has many structures. A barrier comes from a straight line through the oxide's inner potentials, extended towards the metal, though in a glass they can bend. ", "method": "Plane-wave PAW DFT, with waves that fade out about a cutoff of 510 eV and end at 561, a shifted 2×2×1 k-mesh and 0.2 eV of Gaussian smearing, extrapolated to none. The meta-GGA r²SCAN relaxed all the atoms. The screened hybrid HSE06, the meta-GGA LAK and the GGA PBEsol are single points on its structures. Each functional's last run had a search for lower electronic states, and a free spin unless a note says otherwise. A hybrid gives the oxide the widest gap of these, and is the least suited to the metal. The learned potential PET-MAD tried it in 14 voids of this region, and relaxed 44 more starts around the best. r²SCAN relaxed 5 of the resulting forms. Before r²SCAN's lowest form was chosen, another learned potential relaxed 64 distortions of the best so far, and r²SCAN relaxed 3 of the new forms that it gave. The lattice is the clean stack's. Every formation energy includes r²SCAN's step to a 4×4×1 mesh, which is −0.09 eV. The oxide's band edges are its bulk's in the same functional, lined up by the potential at its inner atoms. A glass's lie in the tails of its bands. The cell is neutral, so any charge on the defect comes from the electrodes, whose Fermi level sets it. Every value is for this cell's 10.5 × 10¹³ defects per cm², with no correction to a lone defect. Inside the oxide that density favours smaller charges, lowers a positive defect's levels and raises a negative one's. No value has vibrations or temperature.", "known_errors": "Against 10 measured barriers for electrons, in stacks with stoichiometric interfaces, HSE06 was 1.34 eV off on average (42% of their size), mostly too low. That failed our check, as it did no better between like cases than predicting no change. Against 8 measured barriers for electrons, in stacks with oxidised interfaces, HSE06 was 0.80 eV off on average (25% of their size), mostly too low. That failed our check, as it did no better between like cases than predicting no change. A defect's shift of the barrier had the measured sign in 9 of 9 cases in HSE06, as a median over sites, though 7 of those medians were under 0.1 eV. No formation energy or size of a shift was checked. Where this model's barriers differ from a real gate's, a defect inside the oxide can take another charge there, and its energy differs by about its charge times that. In r²SCAN, doubling the cell's area (at one k-point) lowered the formation energies of charged defects inside the oxide by 0.07 to 0.21 eV in HfO₂ (four cases, averaging 3.5% of their mean size) and by 0.4 to 0.5 eV in SiO₂ (three, 23%). It moved two in amorphous Al₂O₃ by −0.1 and +0.7 eV, the second of which had rebuilt the small cell's glass, and two at an interface by up to 0.06 eV. A harder search, from other random starts, agreed within 0.02 eV in 22 of 23 sampled cases, and lowered one O vacancy in a glass by 1.4 eV (23%). Both used only PET-MAD. Further starts from another learned potential lowered 5 of 50 cases by over 0.1 eV, by a median of 0.4 eV (19%) and up to 4.8, and the method says whether this case had those. No search annealed, so a lower form can still be missed, above all in a glass.", "notes": ["With a free spin HSE06 makes a false magnet of this electrode (0.30 μB on its average atom), so its values here have no spin."], "conventions": "A formation energy exchanges atoms with α-rhombohedral B. A solid element has its r²SCAN structure and no spin. Edges and peaks count from the Fermi level, and the near atoms' places from the defect, with z rising through the oxide from interface 1 to 2. The barrier runs from the Fermi level to the oxide's conduction edge. The bands' shift fades towards a far electrode because the two are shorted. The barrier's shift follows that of the bands back to the nearer interface, and a positive one raises the electrode's effective work function. A peak is one in the density of Kohn–Sham states on the oxide's atoms near the defect, between −5 and +2.8 eV, and isn't a charge transition level. An orbital of both spins that lay wholly on those atoms would count as two states.", "formation_energy_eV": {"HSE06": -1.44, "LAK": -0.67, "r²SCAN": -1.1, "PBEsol": -1.12}, "shift_of_that_barrier_eV": {"HSE06": 0.0, "LAK": 0.0, "r²SCAN": 0.01, "PBEsol": 0.02}, "agreement_of_the_functionals": {"formation_energy": "the same sign in all, with a spread of 0.77 eV, or 71% of its mean size", "shift_of_the_barrier": "within 0.02 eV of zero in all, with a spread of 0.02 eV"}, "relaxed_structure": {"r²SCAN": {"bonds_angstrom": {"B216": {"O132": 1.4, "O201": 1.4, "Ru64": 2.1}}, "broken_bonds_angstrom": {"Ru62–O132": 3.41, "Ru65–O132": 2.95}, "largest_move_of_a_host_atom_angstrom": {"within 5 Å": 1.36, "beyond": 0.17}, "near_atoms_angstrom": {"B216": [0.0, 0.0, 0.0], "O132": [0.0, -1.34, 0.4], "O201": [1.0, 0.85, 0.51], "Ru64": [-1.3, 0.54, -1.56], "Ru61": [0.57, -1.53], "Ru75": [1.36, 1.19, -1.59], "O181": [-1.2, 1.2, 2.03], "Al150": [-2.44, 1.47, 0.68], "Al160": [0.12, -2.36, 1.88], "Al163": [0.12, 0.2, 3.02], "Al211": [1.87, 2.0, 1.48], "O161": [-1.23, -1.3, 2.68], "O135": [1.2, -1.25, 2.78], "Ru65": [-2.03, -2.15, -1.6], "Ru63": [-0.54, 3.13, -1.59], "O103": [3.33, -1.25, 0.55], "Ru47": [0.24, 0.07, -3.66]}}}, "other_minima_without_the_electronic_search": {"r²SCAN": [{"eV_higher": 0.04, "bonded_to": "three Ru and one O"}, {"eV_higher": 0.13, "bonded_to": "three O"}, {"eV_higher": 0.33, "bonded_to": "three Ru and one O"}, {"eV_higher": 0.65, "bonded_to": "three Ru and one O"}, {"eV_higher": 0.73, "bonded_to": "three Ru and one O"}, {"eV_higher": 1.14, "bonded_to": "three Ru and one O"}]}, "electrons": {"HSE06": {"those_edges_as_the_layer_of_defects_shifts_them_eV": {"valence": -3.06, "conduction": 2.38}, "peaks_that_it_adds_in_that_gap": "none found", "bader_electrons_gained_by_the_electrode": 0.93, "bader_charges": {"B216": 1.53, "O132": -1.57, "O201": -1.61, "Ru64": -0.38}, "their_changes_from_the_clean_stack": {"O132": -0.28, "O201": -0.25, "Ru64": -0.29}, "shift_of_the_oxide's_bands_eV_by_distance_from_that_interface": {"4 Å": -0.05, "7 Å": -0.02, "10 Å": -0.01, "12 Å": -0.04, "15 Å": -0.03}}, "LAK": {"those_edges_as_the_layer_of_defects_shifts_them_eV": {"valence": -2.47, "conduction": 2.01}, "peaks_that_it_adds_in_that_gap": "none found", "bader_electrons_gained_by_the_electrode": 0.87, "bader_charges": {"B216": 1.48, "O132": -1.59, "Ru64": -0.34}, "their_changes_from_the_clean_stack": {"O132": -0.27, "O201": -0.25, "Ru64": -0.25}, "spin_on_the_near_atoms_muB": 0.02, "shift_of_the_oxide's_bands_eV_by_distance_from_that_interface": {"4 Å": -0.05, "7 Å": -0.02, "10 Å": -0.01, "12 Å": -0.04, "15 Å": -0.04}}, "r²SCAN": {"those_edges_as_the_layer_of_defects_shifts_them_eV": {"valence": -2.35, "conduction": 2.02}, "peaks_that_it_adds_in_that_gap": "none found", "bader_electrons_gained_by_the_electrode": 0.88, "bader_charges": {"B216": 1.5, "O132": -1.56, "O201": -1.61, "Ru64": -0.36}, "their_changes_from_the_clean_stack": {"O132": -0.28, "O201": -0.26, "Ru64": -0.27}, "spin_on_the_near_atoms_muB": 0.0, "shift_of_the_oxide's_bands_eV_by_distance_from_that_interface": {"4 Å": -0.04, "7 Å": -0.02, "10 Å": 0.0, "12 Å": -0.04, "15 Å": -0.04}}, "PBEsol": {"those_edges_as_the_layer_of_defects_shifts_them_eV": {"valence": -2.01, "conduction": 1.6}, "peaks_that_it_adds_in_that_gap": "none found", "bader_electrons_gained_by_the_electrode": 0.84, "bader_charges": {"B216": 1.46, "O132": -1.51, "O201": -1.56, "Ru64": -0.35}, "their_changes_from_the_clean_stack": {"O132": -0.29, "O201": -0.28, "Ru64": -0.26}, "spin_on_the_near_atoms_muB": 0.0, "shift_of_the_oxide's_bands_eV_by_distance_from_that_interface": {"4 Å": -0.02, "7 Å": -0.01, "10 Å": 0.0, "12 Å": -0.03, "15 Å": -0.03}}}, "run_times": ["survey of an interstitial's places with the learned potential PET-MAD (216 atoms): 146 s on 16 vCPUs (AMD EPYC).", "search of the defect's forms with the learned potential PET-MAD (216 atoms): 616 s on 16 vCPUs (AMD EPYC).", "relaxation with r²SCAN, 9 runs (215 to 216 atoms): 51 to 402 s each on 16 vCPUs (AMD EPYC, AMD EPYC 9755, Intel Xeon, Intel Xeon 6975P-C).", "single point with r²SCAN, 4 runs (215 to 216 atoms): 232 to 963 s each on 16 vCPUs (AMD EPYC, Intel Xeon).", "relaxations with a learned potential, and not DFT (216 atoms): 14 s on one shared H100.", "single point with HSE06 (215 atoms): 897 s on one H200.", "single point with HSE06 (215 atoms): 46 s on one H100.", "single point with HSE06 (216 atoms): 1,346 s on 32 vCPUs (Intel Xeon).", "single point with LAK, 2 runs (215 to 216 atoms): 1,227 to 1,353 s each on 16 vCPUs (AMD EPYC).", "single point with PBEsol, 2 runs (215 to 216 atoms): 260 to 766 s each on 16 vCPUs (AMD EPYC, Intel Xeon)."]}